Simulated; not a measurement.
{"formula": "Y5AgS8", "space_group": "I-4", "property": "refractive index and optical absorption", "method": {"name": "r²SCAN by independent particles, moved to HSE06's gap, without excitons, local fields, phonons or spin–orbit coupling", "program": "dft", "known_error": "In our tests on 54 crystals with direct gaps over 1.2 eV, it missed the refractive index measured below the gap by 3% on average, while Abbe numbers were about a quarter too high, and absorption near the edge was often only half the measured."}, "notes": ["The onsets share the error of HSE06's gap. In our tests on 80 compounds of Cu or Ag, HSE06 missed the measured gap by 0.35 eV on average, and was usually too narrow.", "Coordinates of k are in the reciprocal axes of the conventional cell.", "The remaining notes are on the crystal's structure and ground state.", "r²SCAN puts Cu's and Ag's filled d levels too high, so such a compound's gap is typically 0.6 to 1.1 eV too narrow, and can close."], "structure": {"cell": {"a": 8.346, "c": 8.357}, "sites": [["Ag", "2a", 0, 0, 0], ["Y", "2c", 0, 0.5, 0.25], ["Y", "8g", 0.1378, 0.2531, 0.6317], ["S", "8g", 0.0675, 0.3185, 0.9465], ["S", "8g", 0.0715, 0.1884, 0.3199]], "relaxed_in": "r²SCAN", "starting_structure": "a calculated one from the Alexandria database"}, "values": {"refractive_index_at_long_wavelengths": 2.67, "electronic_permittivity": 7.13, "refractive_index_at_589_nm": 2.86, "refractive_index_at_589_nm_by_polarisation": {"across c": 2.86, "along c": 2.84}, "birefringence_at_long_wavelengths": 0.01, "birefringence_at_589_nm": 0.023, "abbe_number": 11, "onset_of_direct_absorption_at_1_per_μm_eV": 2.93, "onset_above_band_gap_eV": 0.37, "onset_of_direct_absorption_at_10_per_μm_eV": 3.54, "direct_absorption_at_589_nm_per_μm": 0, "efficiency_of_an_ideal_solar_cell_0.5_μm_thick_by_direct_absorption_percent": 4.6}, "ground_state": {"method": "r²SCAN", "program": "dft", "energy_above_hull_meV_per_atom": 49, "magnetic_order": "none"}, "notes_on_the_results": {"notes": ["Every transition is moved up by 0.61 eV, which makes the least direct gap 2.92 eV, as in HSE06. The band gap in HSE06 is 2.56 eV, and without phonons nothing is absorbed between the two.", "The transition across r²SCAN's least direct gap, at a point near k = (0.31, 0.28, 0), is weak: its Kane energy 2|p|²/m is 0.36 eV, as a mean over polarisations (0.49 across c and 0.10 along c). The first transition at that point whose mean Kane energy is 1 eV or more lies 0.94 eV higher.", "Some polarisation reaches 1 per μm at 2.92 eV, and at 3.04 eV all of them do, a spread of 0.12 eV. By axis, it is first reached at 2.92 eV across c and 3.04 eV along c.", "Up to 10 eV, the mean ε₂, smoothed, has a peak of 12 at 5.3 eV.", "Sunlight (AM1.5G) offers 5.5 mA/cm² above the band gap of 2.56 eV, of which a film 500 nm thick on a mirror, with no reflection at its front, absorbs 2.2 by direct transitions. With only the radiative loss of a perfect absorber with that gap, a film's efficiency would be 4.6%. With so indirect a gap a real film also absorbs with a phonon's help, as silicon does, and could be far more efficient."]}, "run_times": {"this_property": ["HSE06 single point with band energies (14 atoms, 32 k-points, bands at 1 k-point): 38 s on 16 vCPUs (AMD EPYC).", "r²SCAN single point with independent-particle optics, 2 runs (14 atoms, 4×4×4 k-mesh): 18 s (1 k-point for the optics, 49 empty bands) and 3.6 min (81 empty bands) on 4 vCPUs (AMD EPYC).", "Together these used 26 vCPU-minutes."]}}